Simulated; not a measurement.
{"series": "O going under NiAl(100)", "what_changes": "the coverage", "about": "These values are gathered from the members' own records, and the series may have further members that aren't given here. A pair of members is compared in the methods that have both. The methods disagree on it if two put it in opposite orders, each by more than any stated margin, and it's otherwise too close to tell if one is within that margin. Signs are counted likewise. A percentage is null where the mean size is within the margin. Agreement between methods doesn't show that they're right.", "quantities": [{"quantity": "the shallow state's energy over that on the face, in eV", "methods_and_checks": ["Plane-wave PAW DFT in VASP 6.6.1, with its usual datasets at 450 eV. rev-vdW-DF2 made the structures, from the proposals of the learned potential PET-MAD. RPBE, BEEF-vdW and r²SCAN+rVV10 are single points on those, with all lengths scaled to each one's own lattice. The face is an ideal one, in a small cell with no other defect, and energies are electronic unless they say otherwise. The shallow zone is the first 2 to 3 Å under the face, and the deep one the next as many. The values are for one atom going under, while any others stay on the face. Our check against measurements, mostly quoted ones, had only lone atoms in pure metals, with no halogen and only two on a lattice site. It added the interstitials' zero-point energies. For the deepest H's energy against the enthalpy of solution in the bulk, in 14 cases (H), rev-vdW-DF2 was off by a mean 0.11 eV (24% of their mean size), and by 21% in the changes between them, which met our mark. The first figure is 42% in RPBE, 52% in BEEF-vdW and 23% in r²SCAN+rVV10. For the face's state against the deepest, beside the enthalpy of segregation, in 15 cases (C, S, Si and H), rev-vdW-DF2 was off by a mean 0.29 eV (23% of their mean size), and by 56% in the changes between them, which missed our mark. The first figure is 25% in RPBE, 25% in BEEF-vdW and 30% in r²SCAN+rVV10. Those on a lattice site were off by 0.70 eV (50%) and 0.75 eV (79%), against measurements that we had marked beforehand as weak. For the barriers against measured ones, most of which are of diffusion in the bulk and were set beside the inner hop's, in 15 cases (C, H, N and O), rev-vdW-DF2 was off by a mean 0.24 eV (18% of their mean size), and by 34% in the changes between them, which missed our mark. The first figure is 17% in RPBE, 19% in BEEF-vdW and 19% in r²SCAN+rVV10."], "members": [{"member": "1.5 on each nm²", "note": "The clean slab may be a magnet, as its test with spin gave no usable energy. The top before the shallow state may be a magnet, as its test with spin gave no usable energy.", "rev-vdW-DF2": 2.54, "RPBE": 2.83, "BEEF-vdW": 2.85, "r²SCAN+rVV10": 2.98}, {"member": "10.6 on each nm²", "note": "The clean slab may be a magnet, as its test with spin gave no usable energy. The layer has rebuilt the face, with one of the film's atoms 1.7 Å off its clean site. The film's sites are counted from that form, and other such forms may be lower. The state on the face isn't the lowest that was found. A structure with one of the film's atoms moved by over 1.5 Å lies 0.39 eV lower, in rev-vdW-DF2 on the structures' mesh, and such structures weren't sought for themselves. The shallow state has a whole plane of the film shifted sideways by 0.7 Å, so its energy may depend on the slab's size. The shallow state isn't the lowest that was found. A structure with one of the film's atoms moved by over 1.5 Å lies 0.20 eV lower, in rev-vdW-DF2 on the structures' mesh, and such structures weren't sought for themselves. The deep state has a whole plane of the film shifted sideways by 0.9 Å, so its energy may depend on the slab's size. The deep state isn't the lowest that was found. A structure with a further guest on another site lies 0.48 eV lower, in rev-vdW-DF2 on the structures' mesh, and such structures weren't sought for themselves. The top before the shallow state has a whole plane of the film shifted sideways by 1.2 Å, so its energy may depend on the slab's size. The top before the shallow state has a minimum on its inner side that lies 0.20 eV under that side's state, so the barrier from there is that much higher. The top before the shallow state is mainly a motion of other atoms than the one that goes in, so its prefactors are rough. The top before the deep state has a whole plane of the film shifted sideways by 0.9 Å, so its energy may depend on the slab's size. The top before the deep state is mainly a motion of other atoms than the one that goes in, so its prefactors are rough."}]}, {"quantity": "the deep state's energy over that on the face, in eV", "methods_and_checks": ["Plane-wave PAW DFT in VASP 6.6.1, with its usual datasets at 450 eV. rev-vdW-DF2 made the structures, from the proposals of the learned potential PET-MAD. RPBE, BEEF-vdW and r²SCAN+rVV10 are single points on those, with all lengths scaled to each one's own lattice. The face is an ideal one, in a small cell with no other defect, and energies are electronic unless they say otherwise. The shallow zone is the first 2 to 3 Å under the face, and the deep one the next as many. The values are for one atom going under, while any others stay on the face. Our check against measurements, mostly quoted ones, had only lone atoms in pure metals, with no halogen and only two on a lattice site. It added the interstitials' zero-point energies. For the deepest H's energy against the enthalpy of solution in the bulk, in 14 cases (H), rev-vdW-DF2 was off by a mean 0.11 eV (24% of their mean size), and by 21% in the changes between them, which met our mark. The first figure is 42% in RPBE, 52% in BEEF-vdW and 23% in r²SCAN+rVV10. For the face's state against the deepest, beside the enthalpy of segregation, in 15 cases (C, S, Si and H), rev-vdW-DF2 was off by a mean 0.29 eV (23% of their mean size), and by 56% in the changes between them, which missed our mark. The first figure is 25% in RPBE, 25% in BEEF-vdW and 30% in r²SCAN+rVV10. Those on a lattice site were off by 0.70 eV (50%) and 0.75 eV (79%), against measurements that we had marked beforehand as weak. For the barriers against measured ones, most of which are of diffusion in the bulk and were set beside the inner hop's, in 15 cases (C, H, N and O), rev-vdW-DF2 was off by a mean 0.24 eV (18% of their mean size), and by 34% in the changes between them, which missed our mark. The first figure is 17% in RPBE, 19% in BEEF-vdW and 19% in r²SCAN+rVV10."], "members": [{"member": "1.5 on each nm²", "note": "The clean slab may be a magnet, as its test with spin gave no usable energy. The top before the shallow state may be a magnet, as its test with spin gave no usable energy.", "rev-vdW-DF2": 3.04, "RPBE": 3.25, "BEEF-vdW": 3.31, "r²SCAN+rVV10": 3.43}, {"member": "10.6 on each nm²", "note": "The clean slab may be a magnet, as its test with spin gave no usable energy. The layer has rebuilt the face, with one of the film's atoms 1.7 Å off its clean site. The film's sites are counted from that form, and other such forms may be lower. The state on the face isn't the lowest that was found. A structure with one of the film's atoms moved by over 1.5 Å lies 0.39 eV lower, in rev-vdW-DF2 on the structures' mesh, and such structures weren't sought for themselves. The shallow state has a whole plane of the film shifted sideways by 0.7 Å, so its energy may depend on the slab's size. The shallow state isn't the lowest that was found. A structure with one of the film's atoms moved by over 1.5 Å lies 0.20 eV lower, in rev-vdW-DF2 on the structures' mesh, and such structures weren't sought for themselves. The deep state has a whole plane of the film shifted sideways by 0.9 Å, so its energy may depend on the slab's size. The deep state isn't the lowest that was found. A structure with a further guest on another site lies 0.48 eV lower, in rev-vdW-DF2 on the structures' mesh, and such structures weren't sought for themselves. The top before the shallow state has a whole plane of the film shifted sideways by 1.2 Å, so its energy may depend on the slab's size. The top before the shallow state has a minimum on its inner side that lies 0.20 eV under that side's state, so the barrier from there is that much higher. The top before the shallow state is mainly a motion of other atoms than the one that goes in, so its prefactors are rough. The top before the deep state has a whole plane of the film shifted sideways by 0.9 Å, so its energy may depend on the slab's size. The top before the deep state is mainly a motion of other atoms than the one that goes in, so its prefactors are rough.", "rev-vdW-DF2": 2.93, "RPBE": 3.07, "BEEF-vdW": 3.25, "r²SCAN+rVV10": 3.27}], "agreement": {"margin": 0.05, "all methods": {"on_each_member's_sign": {"agree": 2, "disagree": 0}, "on_each_pair's_order": {"agree": 1, "disagree": 0}}, "RPBE against rev-vdW-DF2": {"on_each_member's_sign": {"agree": 2, "disagree": 0}, "on_each_pair's_order": {"agree": 1, "disagree": 0}, "mean_difference": 0.175, "mean_absolute_difference_as_percent_of_the_mean_size": 5.9, "mean_absolute_difference_in_changes_between_members_as_percent_of_their_mean_size": 63.6}, "BEEF-vdW against rev-vdW-DF2": {"on_each_member's_sign": {"agree": 2, "disagree": 0}, "on_each_pair's_order": {"agree": 1, "disagree": 0}, "mean_difference": 0.295, "mean_absolute_difference_as_percent_of_the_mean_size": 9.9, "mean_absolute_difference_in_changes_between_members_as_percent_of_their_mean_size": 45.5}, "r²SCAN+rVV10 against rev-vdW-DF2": {"on_each_member's_sign": {"agree": 2, "disagree": 0}, "on_each_pair's_order": {"agree": 1, "disagree": 0}, "mean_difference": 0.365, "mean_absolute_difference_as_percent_of_the_mean_size": 12.2, "mean_absolute_difference_in_changes_between_members_as_percent_of_their_mean_size": 45.5}}}, {"quantity": "the barrier from the face to the shallow state, in eV", "methods_and_checks": ["Plane-wave PAW DFT in VASP 6.6.1, with its usual datasets at 450 eV. rev-vdW-DF2 made the structures, from the proposals of the learned potential PET-MAD. RPBE, BEEF-vdW and r²SCAN+rVV10 are single points on those, with all lengths scaled to each one's own lattice. The face is an ideal one, in a small cell with no other defect, and energies are electronic unless they say otherwise. The shallow zone is the first 2 to 3 Å under the face, and the deep one the next as many. The values are for one atom going under, while any others stay on the face. Our check against measurements, mostly quoted ones, had only lone atoms in pure metals, with no halogen and only two on a lattice site. It added the interstitials' zero-point energies. For the deepest H's energy against the enthalpy of solution in the bulk, in 14 cases (H), rev-vdW-DF2 was off by a mean 0.11 eV (24% of their mean size), and by 21% in the changes between them, which met our mark. The first figure is 42% in RPBE, 52% in BEEF-vdW and 23% in r²SCAN+rVV10. For the face's state against the deepest, beside the enthalpy of segregation, in 15 cases (C, S, Si and H), rev-vdW-DF2 was off by a mean 0.29 eV (23% of their mean size), and by 56% in the changes between them, which missed our mark. The first figure is 25% in RPBE, 25% in BEEF-vdW and 30% in r²SCAN+rVV10. Those on a lattice site were off by 0.70 eV (50%) and 0.75 eV (79%), against measurements that we had marked beforehand as weak. For the barriers against measured ones, most of which are of diffusion in the bulk and were set beside the inner hop's, in 15 cases (C, H, N and O), rev-vdW-DF2 was off by a mean 0.24 eV (18% of their mean size), and by 34% in the changes between them, which missed our mark. The first figure is 17% in RPBE, 19% in BEEF-vdW and 19% in r²SCAN+rVV10."], "members": [{"member": "1.5 on each nm²", "note": "The clean slab may be a magnet, as its test with spin gave no usable energy. The top before the shallow state may be a magnet, as its test with spin gave no usable energy.", "rev-vdW-DF2": 3.14, "RPBE": 3.46, "BEEF-vdW": 3.47, "r²SCAN+rVV10": 3.55}, {"member": "10.6 on each nm²", "note": "The clean slab may be a magnet, as its test with spin gave no usable energy. The layer has rebuilt the face, with one of the film's atoms 1.7 Å off its clean site. The film's sites are counted from that form, and other such forms may be lower. The state on the face isn't the lowest that was found. A structure with one of the film's atoms moved by over 1.5 Å lies 0.39 eV lower, in rev-vdW-DF2 on the structures' mesh, and such structures weren't sought for themselves. The shallow state has a whole plane of the film shifted sideways by 0.7 Å, so its energy may depend on the slab's size. The shallow state isn't the lowest that was found. A structure with one of the film's atoms moved by over 1.5 Å lies 0.20 eV lower, in rev-vdW-DF2 on the structures' mesh, and such structures weren't sought for themselves. The deep state has a whole plane of the film shifted sideways by 0.9 Å, so its energy may depend on the slab's size. The deep state isn't the lowest that was found. A structure with a further guest on another site lies 0.48 eV lower, in rev-vdW-DF2 on the structures' mesh, and such structures weren't sought for themselves. The top before the shallow state has a whole plane of the film shifted sideways by 1.2 Å, so its energy may depend on the slab's size. The top before the shallow state has a minimum on its inner side that lies 0.20 eV under that side's state, so the barrier from there is that much higher. The top before the shallow state is mainly a motion of other atoms than the one that goes in, so its prefactors are rough. The top before the deep state has a whole plane of the film shifted sideways by 0.9 Å, so its energy may depend on the slab's size. The top before the deep state is mainly a motion of other atoms than the one that goes in, so its prefactors are rough."}]}]}